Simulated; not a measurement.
{"formula": "Cs2Li2PuTe4", "space_group": "C2/m", "property": "relaxed structure and formation energy", "method": {"name": "r²SCAN+rVV10", "program": "dft", "known_error": "On compounds of Pa to Cm in our tests, with or without rVV10, it missed over 50 measured formation enthalpies by 0.07 to 0.08 eV per atom and 147 volumes by 2.2% on average."}, "notes": ["A learned potential took the relaxation's first steps, and DFT finished it. No distortion of lower symmetry was looked for, except any that an order of spins or orbitals brings, so the crystal may be unstable against one.", "The values with spin–orbit coupling rest on a further run, with no atom moved and the spins started along c. All the others leave it out. With Pa to Cm we haven't tested the coupling's effect on the formation energy against measurement, and it can differ much between functionals and between programs.", "The hull is built from a list of measured and predicted phases of these elements, in the same method. Most of those were relaxed by a learned potential and then loosely by DFT, which in a few left the potential's cell as it was.", "In our tests the cohesive energies of Th to Cm missed by up to 1 eV per atom.", "The density takes Pu's mass number as 244.", "A label such as Te1 counts that element's sites, in the structure's order.", "The formation energy is relative to bcc Cs, bcc Li, distorted δ-Pu (not its usual form, antiferromagnetic in r²SCAN+rVV10, unlike the real metal) and trigonal Te.", "Our list of phases has no other structure of this formula, so none was compared.", "A partly filled 5f shell has several states in r²SCAN, and a calculation can end in one that is up to 0.1 eV per atom above the lowest, with another gap and another ranking of the magnetic orders.", "The moments on plutonium are the spins alone, without the orbital moment, which opposes the spin and is usually as large or larger. The real moments on plutonium, and their order, may be quite different, or they may vanish. With five 5f electrons plutonium's real moment is about 1 μB at most, and with six it is zero, so a larger spin here doesn't mean a larger real moment.", "Plutonium has no stable isotope, so this crystal is radioactive.", "Its gap is called direct or indirect in the zone of the magnetic cell, which is twice as large as the crystal's primitive cell and folds its bands.", "Its two gaps alone don't show whether spin–orbit coupling has inverted the bands.", "With spin–orbit coupling a gap in r²SCAN+rVV10 is usually too narrow, unless the bands are inverted, so it needn't be nearer the real one than the gap without.", "r²SCAN+rVV10 can choose the wrong magnetic order, or give one to a crystal that really has none."], "caution": "Some of these results are doubtful; see the notes after them.", "values": {"formation_energy_eV_per_atom": -1.285, "energy_above_hull_meV_per_atom": 6, "cohesive_energy_eV_per_atom": 3.34, "band_gap_eV": 0.44, "gap_is_direct": false, "least_direct_gap_eV": 0.48, "density_g_per_cm3": 5.4, "volume_Å3_per_atom": 35.31, "magnetic_order": "antiferromagnetic", "kind_of_order_is_decided_in_this_method": null, "net_moment_μB_per_formula_unit": 0.0, "formation_energy_with_spin_orbit_eV_per_atom": -1.288, "band_gap_with_spin_orbit_eV": 0.29, "dimensions_of_bonding": 3, "is_polar": false, "nearest_neighbours_Å": {"Li–Te": 2.76, "Pu–Te": 3.06, "Cs–Te": 3.84}, "neighbours": {"Cs": "7 Te at 3.84 to 3.95 Å", "Li": "4 Te (2 at 2.76, 1 at 2.77 and 1 at 2.84 Å) [LiTe₄ tetrahedron, angles 104 to 116°]", "Pu": "6 Te (2 at 3.06 and 4 at 3.10 Å) [PuTe₆ octahedron, angles 84 to 96°]", "Te1": "3 Li (2 at 2.76 and 1 at 2.84 Å), 1 Pu at 3.06 Å and 3 Cs (2 at 3.84 and 1 at 3.88 Å)", "Te2": "1 Li at 2.77 Å, 2 Pu at 3.10 Å and 4 Cs (2 at 3.89 and 2 at 3.95 Å)"}, "shortest_distances_of_other_pairs_Å": {"Li–Li": 3.24, "Li–Pu": 3.83}, "lowest_mixture_of_other_formulas": [{"formula": "CsPuTe2", "space_group": "P6_3/mmc", "share_of_atoms": 0.444, "formation_energy_eV_per_atom": -1.468, "structure_is_from": "Alexandria"}, {"formula": "Li2Te", "space_group": "Fm-3m", "share_of_atoms": 0.333, "formation_energy_eV_per_atom": -1.178, "structure_is_from": "the Materials Project"}, {"formula": "Cs2Te2", "space_group": "Pbam", "share_of_atoms": 0.222, "formation_energy_eV_per_atom": -1.103, "structure_is_from": "the Materials Project"}], "energy_above_that_mixture_meV_per_atom": 6}, "structure": {"cell": {"a": 16.695, "b": 4.625, "c": 8.696, "beta": 108.82}, "sites": [["Cs", "4i", 0.1366, 0, 0.5643], ["Li", "4i", 0.32, 0, 0.0152], ["Pu", "2a", 0, 0, 0], ["Te", "4i", 0.1918, 0, 0.1642], ["Te", "4i", 0.4848, 0, 0.2265]], "relaxed_in": "r²SCAN+rVV10", "before_relaxation": {"source": "a calculated one from the Alexandria database", "space_group": "C2/m", "cell": {"a": 16.859, "b": 4.689, "c": 8.799, "beta": 108.62}, "sites": [["Cs", "4i", 0.1374, 0, 0.5669], ["Li", "4i", 0.3204, 0, 0.0124], ["Pu", "2a", 0, 0, 0], ["Te", "4i", 0.1914, 0, 0.1614], ["Te", "4i", 0.4855, 0, 0.2214]]}}, "notes_on_the_results": {"notes": ["Through its 4 Te, Li shares edges with 2 Li and 2 Pu, and corners with 2 Li (Li–Te–Li 114°) and 1 Pu. Through its 6 Te, Pu shares edges with 4 Li and 2 Pu, and corners with 2 Li. That count leaves out Cs.", "In r²SCAN+rVV10, a gap as narrow as this crystal's is often half the real one, or less.", "A run with spin–orbit coupling can settle in several states, so it was started both afresh and from the saved density of a run without the coupling. The start from the density gives the values with the coupling, since it ended 40 meV per Pu atom below the fresh start, which had a gap of 0.37 eV. These starts can't rule out a still lower state. Each run that read the density was on the DFT code, and its time includes a repeat of the run that saved it.", "The runs that ranked the magnetic orders may have filled the f orbitals differently. Another order may be as low or lower, so the one that is given isn't established."]}, "run_times": {"relaxation_and_ground_state": ["The learned potential PET-OMat, first guess at the structure, which DFT may not use (9 atoms): 9 s on 4 vCPUs (AMD EPYC).", "r²SCAN+rVV10 single point (9 atoms, 36 k-points, spin-polarised): 60 s on 4 vCPUs (AMD EPYC).", "r²SCAN+rVV10 single point, 10 runs (spin-polarised): from 21 s (9 atoms, 64 k-points, light settings) to 73 s (9 atoms, 128 k-points) on 16 vCPUs, summing to 6.2 min.", "r²SCAN+rVV10 relaxation, 4 runs (spin-polarised): from 1.7 min (9 atoms, 135 k-points, 2 steps) to 5.0 min (18 atoms, 36 k-points, 8 steps) on 16 vCPUs, summing to 12 min.", "r²SCAN+rVV10 single point with band energies, 4 runs (18 atoms, spin-polarised): from 84 s (3×3×3 k-mesh, bands at 12 k-points) to 3.8 min (64 k-points, bands at 52 k-points) on 16 vCPUs, summing to 10 min.", "r²SCAN+rVV10+SOC single point with band energies, 4 runs (18 atoms, 3×3×3 k-mesh): from 10 min (bands at 12 k-points) to 82 min (with a search for the band edges over many further k-points) on 16 vCPUs, summing to 2.6 h.", "Together these used 50 vCPU-hours."]}}